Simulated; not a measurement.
{"formula": "HfRu5Al4", "space_group": "P4/mmm", "property": "orbital make-up of the electronic states", "method": {"name": "r²SCAN, with Löwdin's projections of the states", "program": "our DFT code", "known_error": "In our tests on 61 crystals, our DFT code and VASP agreed within 0.05 eV on a centre and 1 point on a share nine times in ten, but another choice of orbitals often changes a share by 10 to 60% of itself, and typically moves a centre by 0.1 eV, or by 0.3 for an early metal's d and 0.7 for a metal's p."}, "notes": ["Our DFT code projects the states on free atoms' orbitals, made orthogonal by Löwdin's method, and our own script averages over energy, so counts and shares are approximate.", "A shell's centre is the mean energy of the middle 80% of its filled states, over all its element's atoms, and its marks are the means around their 10% and 90% points. Its count includes its share of the bonds, so a formally empty shell has one too.", "Energies are from the Fermi level, and states are counted down to −12 eV, or −17 for Hf 5d and Al 3p. A shell may have gaps between its marks, so its centre is a mean and needn't be a level. Weight in a distant band can pull a mark far out, and the centre too.", "Densities of states are of both spins, and are converged to about 5%, except beside narrow peaks and in dips. Those at the Fermi level are averaged over about 0.1 eV, so beside a steep edge they take in its tail.", "The rest of the states lies in shells that aren't named, such as most elements' outer s, or in no orbital, as between the atoms. Most metals' empty p shells aren't projected on, so their neighbours' counts and shares take in part of that weight.", "These states are calculated without spin–orbit coupling, which would split Hf 5d."], "values": {"filled_shells": {"Hf 5d": {"electrons_per_atom": 2.8, "centre_eV": -2.71, "lower_mark_eV": -4.6, "upper_mark_eV": -0.9}, "Ru 4d": {"electrons_per_atom": 7.5, "centre_eV": -2.11, "lower_mark_eV": -4.5, "upper_mark_eV": -0.5}, "Al 3p": {"electrons_per_atom": 2.0, "centre_eV": -3.56, "lower_mark_eV": -6.8, "upper_mark_eV": -0.8}}, "states_at_the_fermi_level_per_eV_per_atom": 0.7, "mean_states_per_eV_per_atom_in_ranges_from_the_fermi_level": {"−1.5 to 0 eV": 1.19, "−0.3 to 0 eV": 0.85, "0 to 0.3 eV": 0.55, "0 to 1.5 eV": 0.25}, "shares_at_the_fermi_level_percent": {"Ru 4d": 79, "Al 3p": 11, "Hf 5d": 4, "the rest": 6}, "states_at_the_fermi_level_per_eV_per_atom_of_its_element": {"Hf 5d": 0.26, "Ru 4d": 1.1, "Al 3p": 0.19}}, "structure": {"cell": {"a": 3.058, "c": 15.002}, "sites": [["Hf", "1a", 0, 0, 0], ["Ru", "1d", 0.5, 0.5, 0.5], ["Ru", "2h", 0.5, 0.5, 0.1098], ["Ru", "2h", 0.5, 0.5, 0.3049], ["Al", "2g", 0, 0, 0.2084], ["Al", "2g", 0, 0, 0.4025]], "relaxed_in": "r²SCAN", "starting_structure": "a calculated one from the Alexandria database"}, "ground_state": {"method": "r²SCAN", "program": "our DFT code", "energy_above_hull_meV_per_atom": 31, "magnetic_order": "none"}, "notes_on_the_results": {"notes": ["Within 1.5 eV of the Fermi level the density of states, per eV and atom and averaged over about 0.1 eV, is highest (1.57) at −1.05 eV. It stays above half of that from −2.23 to −0.08 eV, which reaches beyond those 1.5 eV. Within 1.5 eV of the Fermi level it is lowest (0.13) at +1.20 eV."]}, "run_times": {"this_property": ["Our DFT code, r²SCAN single point with density of states (10 atoms, 432 k-points, 2,205-point k-mesh for the density of states): 14 s on 16 vCPUs (AMD EPYC)."]}}